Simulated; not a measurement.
{"material": "amorphous Si₅₂Al₄₈ oxynitride with 16% N", "nominal_atomic_percent": {"Al": 18.25, "N": 9.92, "O": 52.06, "Si": 19.77}, "how_its_cells_were_made": "The learned potential PET-MAD-S 1.6 cooled 6 melts of about 101 atoms (starting temperature 4100 to 4300 K) at 90 to 95 K/ps, with its pressure corrected to DFT's, to 45% of their starting temperature, and then to 300 K in a few ps. VASP, in r²SCAN+rVV10 without spin, then relaxed each glass's atoms and volume at 0 K. Springs kept the hot anions from pairing. So fast a quench leaves more disorder than a real glass has, and the composition may really crystallise or unmix.", "cell": "Number 1 of 6. One cell's values scatter about the glass's.", "atoms_in_the_cell": {"Al": 18, "N": 10, "O": 52, "Si": 20}, "structure": {"method": "A learned potential's quench, last relaxed in r²SCAN+rVV10 by our DFT code.", "cubic_cell_side_angstrom": 10.618, "positions_angstrom": {"Al": [[9.06, 2.34, 1.85], [2.19, 9.22, 1.56], [1.28, 6.33, 2.75], [6.02, 7.71, 5.12], [10.61, 1.7, 4.83], [1.06, 9.26, 8.98], [6.51, 4.22, 9.02], [5.71, 0.16, 4.95], [3.99, 5.47, 4.24], [8.56, 6.19, 3.54], [4.8, 2.23, 10.52], [3.58, 5.14, 9.47], [4.83, 10.12, 1.59], [7.72, 5.23, 6.27], [3.48, 8.54, 4.05], [1.69, 2.33, 9.19], [8.62, 0.47, 9.7], [5.66, 1.3, 7.84]], "N": [[7.94, 4.59, 10.12], [4.41, 4.59, 5.85], [6.41, 6.46, 6.41], [7.59, 10.35, 5.14], [0.42, 3.49, 4.66], [5.08, 1.54, 6.11], [1.53, 0.4, 9.15], [2.08, 3.49, 2.15], [1.09, 5.71, 1.0], [7.4, 2.64, 2.47]], "O": [[3.12, 2.78, 4.51], [8.88, 2.2, 9.3], [9.75, 1.04, 6.34], [8.2, 6.1, 1.89], [0.97, 6.6, 8.84], [4.39, 5.01, 2.63], [7.75, 7.72, 4.29], [7.96, 2.42, 5.26], [2.27, 4.33, 8.6], [3.51, 6.78, 9.92], [3.89, 6.97, 7.33], [0.88, 2.16, 7.59], [9.57, 6.8, 10.39], [1.17, 5.45, 6.43], [5.04, 9.2, 5.1], [0.77, 3.15, 10.41], [7.52, 9.77, 9.91], [2.19, 5.31, 4.01], [10.05, 8.97, 5.03], [2.13, 8.56, 5.14], [8.91, 9.49, 2.77], [2.86, 9.02, 8.69], [0.78, 10.17, 1.92], [4.56, 7.08, 4.25], [2.18, 7.77, 2.61], [5.41, 8.42, 9.02], [4.57, 2.54, 1.82], [3.56, 9.71, 2.74], [5.81, 2.62, 9.13], [7.07, 7.07, 10.31], [7.7, 4.07, 7.66], [1.06, 8.38, 10.59], [10.41, 6.07, 3.82], [3.24, 1.84, 9.94], [9.2, 0.8, 0.89], [5.82, 0.97, 0.77], [5.65, 0.49, 3.17], [9.84, 1.32, 3.2], [9.87, 10.36, 8.71], [9.35, 5.56, 5.97], [5.8, 8.82, 1.08], [10.21, 4.45, 8.38], [3.37, 10.08, 0.38], [4.09, 4.11, 0.15], [9.98, 3.77, 1.83], [5.63, 3.06, 4.12], [5.1, 5.07, 8.46], [0.85, 9.76, 7.07], [1.16, 0.42, 4.83], [7.63, 4.81, 4.35], [7.36, 0.93, 7.57], [4.62, 0.27, 8.72]], "Si": [[9.93, 10.6, 2.18], [0.98, 5.18, 8.01], [4.52, 2.94, 5.36], [8.89, 3.76, 8.95], [0.08, 5.1, 5.25], [7.24, 3.25, 4.04], [0.56, 6.82, 10.44], [0.33, 0.63, 7.77], [8.2, 6.1, 0.28], [8.58, 9.21, 4.36], [5.98, 1.77, 2.25], [1.9, 3.62, 3.86], [8.11, 0.99, 6.15], [3.95, 7.82, 8.76], [0.93, 9.56, 5.43], [4.96, 5.79, 6.94], [3.7, 3.92, 1.74], [6.49, 8.59, 10.26], [3.19, 0.1, 9.46], [0.78, 4.02, 1.11]]}}, "density": {"method": "The volume that VASP's r²SCAN+rVV10 gave after the learned potential's quench.", "known_error": "It was 4% from the measured density (root mean square) in 45 oxide glasses and dense films.", "g_per_cm3": 2.8}, "thermal_conductivity": {"method": "Calculated by the harmonic theory of Allen and Feldman, in r²SCAN+rVV10 without spin, by our plane-wave PAW DFT code. That relaxed the cell's atoms again at its volume, to 0.003 eV/Å, and found its force constants by perturbation theory, at 500 eV and Γ. They were interpolated to 4×4×4 wavevectors, with the long-ranged forces of the Born charges. A mode's diffusivity sums its couplings to the others by the heat flux, and we gave that sum's delta function a Gaussian's standard deviation of 1.6 meV, which is four spacings of the lower half of the modes. The modes have Bose–Einstein statistics, and the structure is frozen at every temperature. Anharmonicity, the long free paths of sound waves, any electrons' heat and a film's interfaces are left out.", "known_error": "It usually reads low, and it failed its check on films. For about 55 bulk oxide glasses at room temperature, it gave a median 0.8 of the measured value, and 0.65 to 1.1 for eight in ten. About a quarter of those were measured as diffusivities, which we multiplied by our own heat capacities. For 19 oxide and nitride films the median was 0.8 too, but that range was 0.5 to 1.6, and it predicted the changes between one laboratory's films no better than assuming none. In–Zn and In–Ga–Zn oxides read 0.45 to 0.75, and no oxide of Hf or Zr could be checked. Other temperatures are nearly unchecked, and the cold values can be much lower still, as Si₃N₄'s was at 100 K.", "at_300_k_w_per_m_k": 1.15, "along_x_y_and_z_at_300_k_w_per_m_k": [1.17, 1.16, 1.11], "by_temperature_w_per_m_k": {"100 K": 0.478, "150 K": 0.726, "200 K": 0.91, "250 K": 1.05, "300 K": 1.15, "400 K": 1.28, "500 K": 1.36, "600 K": 1.42}}, "dielectric_response": {"method": "Perturbation theory in r²SCAN+rVV10 by our DFT code, on a shifted 2×2×2 mesh, with the ions' part from the harmonic modes at Γ. One soft mode can dominate that part in a cell.", "known_error": "These weren't themselves checked against measurements. In 356 oxide cells both constants were a median 2% above those of a method in VASP, whose static constant erred by about 25% against measured oxides. That one was 1.6 to 1.8 times too high for five of nine films with much La or Zr, and only 0.4 to 0.6 of the four highest measured constants, those of Nb₂O₅, SrTa₂O₆, LaLuO₃ and a bismuth borate.", "electronic_dielectric_constant": 2.75, "static_dielectric_constant": 7.26, "mean_born_charges_e": {"Al": 2.78, "N": -2.06, "O": -1.8, "Si": 3.19}}, "run_times": ["r²SCAN+rVV10 relaxation, perturbation theory with a field and Allen–Feldman sums in our DFT code (100 atoms): 356 s on 16 vCPUs (AMD EPYC)."]}